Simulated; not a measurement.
{"formula": "Pr6Fe13Pb", "space_group": "I4/mcm", "property": "altermagnetism and spin splitting", "method": {"name": "r²SCAN", "program": "our DFT code", "known_error": "Its classing of a given order agreed with a second analysis for all 137 antiferromagnets in our tests, so it is as sure as the calculated order and structure."}, "notes": ["In the calculated order, spins are parallel out to 7.77 Å, and opposed in all of the Fe3–Fe3 pairs at 7.85 Å and in none of the Fe4–Fe4 pairs at 7.90 Å. An element's sites are numbered as they come in the structure. The real crystal's pattern can be another.", "The class leaves out the moments of the 4f electrons that are held in the core, and so holds only while those have no order of their own.", "The values leave out spin–orbit coupling.", "The remaining notes are on the crystal's structure and ground state.", "Pr is calculated as trivalent, with its 4f electrons held in the core, so their moment and levels are left out. Its PAW file is pslibrary's, regenerated with an added f projector that was set by agreement with VASP.", "r²SCAN puts the magnetic metals Cr, Fe and Co too low in energy beside many of their compounds, so one that has been made can seem unstable, most of all where that element is among its competing phases.", "r²SCAN can give a metal moments that are too large, or that the real one lacks, and can choose the wrong order."], "structure": {"cell": {"a": 8.154, "c": 23.987}, "sites": [["Pr", "8f", 0, 0, 0.1048], ["Pr", "16l", 0.1627, 0.6627, 0.1857], ["Fe", "4d", 0, 0.5, 0], ["Fe", "16k", 0.067, 0.2092, 0], ["Fe", "16l", 0.1115, 0.6115, 0.4091], ["Fe", "16l", 0.1784, 0.6784, 0.0568], ["Pb", "4a", 0, 0, 0.25]], "relaxed_in": "r²SCAN", "starting_structure": "a measured one from the Crystallography Open Database"}, "values": {"is_altermagnet_without_4f_moments": false, "largest_spin_moment_within_a_sphere_without_4f_moments_μB": 2.91, "best_other_order_less_best_altermagnet_meV_per_magnetic_atom": -177}, "ground_state": {"method": "r²SCAN", "program": "our DFT code", "energy_above_hull_meV_per_atom": 26, "magnetic_order_without_4f_moments": "antiferromagnetic"}, "notes_on_the_results": {"notes": ["It isn't an altermagnet, since a translation takes one spin's atoms to the other's, which makes the two spins' bands the same at every k-point. Of the orders that were searched, the best altermagnet lies 177 meV per Fe higher. That compares the best order of each sort on the structure and k-points of the search's rougher runs, and so leaves out what each gains by relaxing."]}}